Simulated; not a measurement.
{"formula": "Sc3RuCu2", "space_group": "P4/mmm", "property": "relaxed structure and formation energy", "method": {"name": "r²SCAN", "program": "dft", "known_error": "On alloys and other crystals with few anions or none in our tests, it missed measured formation enthalpies by 0.05 eV per atom and volumes by 1.5% on average. Its competing phases and elements may have used any of our builds. Put on one zero, their energies agreed within 0.13 meV per atom in nine of ten, but about one magnetic run in fifty ended in another state."}, "notes": ["A learned potential took the relaxation's first steps, and DFT finished it. No distortion of lower symmetry was looked for, except any that an order of spins or orbitals brings, so the crystal may be unstable against one.", "The hull is built from a list of measured and predicted phases of these elements, in the same method. Most of those were relaxed by a learned potential and then loosely by DFT, which in a few left the potential's cell as it was.", "In our tests the cohesive energies of 22 transition metals missed by 0.4 eV per atom on average, and a compound carries its elements' errors in proportion.", "The states at the Fermi level are averaged over about 0.1 eV.", "A label such as Sc1 counts that element's sites, in the structure's order.", "The formation energy is relative to hcp Sc (ferromagnetic in r²SCAN, unlike the real metal; the moments lower that metal by about 40 meV per Sc atom), hcp Ru and fcc Cu.", "Our list of phases has no other structure of this formula, so none was compared."], "values": {"formation_energy_eV_per_atom": -0.417, "energy_above_hull_meV_per_atom": 0, "cohesive_energy_eV_per_atom": 4.78, "band_gap_eV": 0.0, "states_at_fermi_level_per_eV_per_atom": 0.6, "unenhanced_sommerfeld_coefficient_mJ_per_K2_per_mol_of_atoms": 1.42, "density_g_per_cm3": 5.99, "volume_Å3_per_atom": 16.77, "magnetic_order": "none", "dimensions_of_bonding": 3, "is_polar": false, "nearest_neighbours_Å": {"Sc–Ru": 2.75, "Sc–Cu": 2.8}, "neighbours": {"Sc1": "8 Cu at 2.80 Å and 6 Sc (4 at 3.22 and 2 at 3.31 Å)", "Sc2": "4 Ru at 2.75 Å, 4 Cu at 2.82 Å and 6 Sc (1 at 3.09, 4 at 3.22 and 1 at 3.31 Å)", "Ru": "8 Sc at 2.75 Å, 2 Cu at 3.21 Å and 4 Ru at 3.22 Å", "Cu": "8 Sc (4 at 2.80 and 4 at 2.82 Å), 1 Ru at 3.21 Å and 5 Cu (4 at 3.22 and 1 at 3.27 Å)"}, "lowest_mixture_of_other_formulas": [{"formula": "Sc4RuCu3", "space_group": "P4/mmm", "share_of_atoms": 0.667, "formation_energy_eV_per_atom": -0.379, "structure_is_from": "Alexandria"}, {"formula": "Sc2RuCu", "space_group": "P4/mmm", "share_of_atoms": 0.333, "formation_energy_eV_per_atom": -0.488, "structure_is_from": "OQMD"}], "energy_above_that_mixture_meV_per_atom": -2}, "structure": {"cell": {"a": 3.221, "c": 9.697}, "sites": [["Sc", "1a", 0, 0, 0], ["Sc", "2g", 0, 0, 0.3409], ["Ru", "1d", 0.5, 0.5, 0.5], ["Cu", "2h", 0.5, 0.5, 0.1687]], "relaxed_in": "r²SCAN", "before_relaxation": {"source": "a calculated one from the Alexandria database", "space_group": "P4/mmm", "cell": {"a": 3.241, "c": 9.759}, "sites": [["Sc", "1a", 0, 0, 0], ["Sc", "2g", 0, 0, 0.3403], ["Ru", "1d", 0.5, 0.5, 0.5], ["Cu", "2h", 0.5, 0.5, 0.1676]]}}, "notes_on_the_results": {"notes": ["The relaxed crystal is itself among the listed phases, one from OQMD.", "No lower state came from starting with parallel or opposed spins."]}, "run_times": {"relaxation_and_ground_state": ["The learned potential PET-MAD, first guess at the structure, which DFT may not use (6 atoms): 12 s on 4 vCPUs (AMD EPYC).", "r²SCAN single point, 12 runs: from 6 s (6 atoms, 384 k-points, light settings) to 26 s (12 atoms, 200 k-points, spin-polarised, light settings) on 4 vCPUs (AMD EPYC), summing to 2.5 min.", "r²SCAN relaxation (6 atoms, 384 k-points, 5 steps): 15 s on 4 vCPUs (AMD EPYC).", "r²SCAN single point with band energies (6 atoms, 432 k-points, bands at 211 k-points): 15 s on 4 vCPUs (AMD EPYC).", "Together these used 13 vCPU-minutes."]}}